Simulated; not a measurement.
{"formula": "V2NiPd3", "space_group": "Pmm2", "property": "altermagnetism and spin splitting", "method": {"name": "r²SCAN", "program": "dft", "known_error": "Its classing of a given order agreed with a second analysis for all 137 antiferromagnets in our tests, so it is as sure as the calculated order and structure."}, "notes": ["In the calculated order, spins are opposed in all of the V1–V1 pairs at 2.70 Å and in all of the V2–V2 pairs at 2.70 Å. An element's sites are numbered as they come in the structure. The real crystal's pattern can be another.", "The remaining notes are on the crystal's structure and ground state.", "r²SCAN can give a metal moments that are too large, or that the real one lacks, and can choose the wrong order."], "caution": "The crystal's structure or ground state is in some doubt; see the notes after the results.", "structure": {"cell": {"a": 2.703, "b": 3.718, "c": 8.153}, "sites": [["V", "1a", 0, 0, 0], ["V", "1d", 0.5, 0.5, 0.4809], ["Ni", "1a", 0, 0, 0.3261], ["Pd", "1a", 0, 0, 0.6449], ["Pd", "1d", 0.5, 0.5, 0.1691], ["Pd", "1d", 0.5, 0.5, 0.8325]], "relaxed_in": "r²SCAN", "starting_structure": "a calculated one from the Open Quantum Materials Database"}, "values": {"is_altermagnet": false, "largest_spin_moment_within_a_sphere_μB": 1.45}, "ground_state": {"method": "r²SCAN", "program": "dft", "energy_above_hull_meV_per_atom": 34, "magnetic_order": "antiferromagnetic"}, "notes_on_the_results": {"notes": ["It isn't an altermagnet, since a translation takes one spin's atoms to the other's, which makes the two spins' bands the same at every k-point. None of the orders that were searched is one.", "The remaining notes are on the crystal's structure and ground state.", "In its magnetic order, a distortion strains the crystal by up to 0.3%, which is averaged out in the structure that is given."]}}